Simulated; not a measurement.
{"property": "migration barrier of a dopant or an impurity", "host": "TaN", "host_structure": "WC-type", "guest": "Pd", "defect": "Pd on a site of Ta, paired with a vacancy of Ta", "definition": "The highest point of the lowest path that was found on which the guest can travel without end in at least one direction, counted from the defect's lowest form (a form is a relaxed local minimum). As for diffusion in equilibrium, the path needn't pass through that form, though a guest that starts there has to get out of it first. Only paths on which the vacancy stays within 4.2 Å of the guest's site count, so the path has any way that the vacancy needs round the guest as well as their exchange. At most one host atom may be on a site of another element, and it has to stay near the guest. It leaves out the energy to form the vacancy.", "method": "Plane-wave PAW DFT in our DFT code, on the host's r²SCAN lattice, with the supercell fixed and all atoms free. Forms were relaxed from many starts and joined by climbing-image elastic bands, in r²SCAN at 420 eV, in 96 sites with 2×2×2 k-points. In all it took 16 relaxations and 24 bands in r²SCAN. r²SCAN's barrier is from single points on the deciding structures, at 520 eV with 5×5×4 k-points. It has no spin polarisation. There is no zero-point, thermal, spin–orbit or added dispersion term.", "known_errors": "r²SCAN missed 10 measured activation energies of solutes in Cu and Al by 0.23 eV on average (at worst 0.56 too low). No other host was checked. The search can miss a lower form or path. A second one, with other random starts and twice the effort, moved 3 of 97 barriers by over 0.1 eV. VASP, on the same structures, came within 0.02 eV of 18 r²SCAN barriers of closed-shell defects in hosts with a gap, on average, and 0.11 at worst.", "migration_barrier_eV": {"r2SCAN": 2.74}, "r2SCAN_barrier_is_for_travel": "within the (0 0 1) plane", "highest_hop_in_which_the_guest_moves": {"top_over_the_lowest_form_eV": {"r2SCAN": 2.16}, "top_over_its_own_lower_end_in_r2SCAN_as_relaxed_eV": 2.09}, "directions": {"about": "These are r²SCAN's as relaxed, and those by extent count from form A. Directions and planes are in the conventional cell, and stand for their equivalents, which together may span more dimensions than one path does. All but the lowest had a lighter search, and so are upper bounds.", "r2SCAN_barriers_by_extent_of_travel_eV": {"within the (0 0 1) plane": 2.73, "in all three dimensions": 4.0}}, "path": {"about": "Structures and energies here are r²SCAN's as relaxed, before the final single points, and energies count from form A. A letter stands for all of a form's copies by symmetry, and a hop may be taken either way. Up to five of the lowest forms are listed, with those on the path. Other atoms than those named may lie well off their sites.", "forms": {"A": {"r2SCAN_energy_eV": 0.0, "is": "Pd on a site of Ta, with a site of Ta empty 2.9 Å from its own. Nearest to the guest are 6 N at 2.28 to 2.47 Å and 2 Ta at 2.72 to 2.83 Å."}, "B": {"r2SCAN_energy_eV": 0.1, "is": "Pd 0.6 Å from a site of Ta, with a site of Ta empty 2.9 Å from its own. Nearest to the guest are 3 N at 2.12 Å."}, "C": {"r2SCAN_energy_eV": 0.52, "is": "Pd on a site of Ta, with a site of Ta empty 4.1 Å from its own. Nearest to the guest are 6 N at 2.23 to 2.50 Å and 1 Ta at 2.69 Å."}, "D": {"r2SCAN_energy_eV": 2.29, "is": "Pd 0.5 Å from a site of Ta, with a site of Ta empty 2.9 Å from its own. Nearest to the guest are 2 N at 2.10 to 2.19 Å, 4 N at 2.43 to 2.57 Å and 3 Ta at 2.44 to 2.62 Å."}, "E": {"r2SCAN_energy_eV": 4.95, "is": "Pd 1.0 Å from a site of N, with a site of Ta empty 2.2 Å from its own, and a host atom on another element's site. Nearest to the guest are 3 N at 2.30 to 2.57 Å and 4 Ta at 2.71 to 2.76 Å."}}, "hops": [{"hop": 1, "between": ["A", "D"], "largest_moves": "Ta by 1.6 Å and Pd by 0.4 Å", "r2SCAN_energies_along_it_eV": [0.0, 0.8, 1.94, 2.44, 2.29]}, {"hop": 2, "between": ["A", "A"], "largest_moves": "Ta by 2.6 Å", "r2SCAN_energies_along_it_eV": [0.0, 0.55, 1.72, 2.59, 2.73, 2.29, 0.9, 0.04], "is_the_highest": true}, {"hop": 3, "between": ["A", "A"], "largest_moves": "Pd by 3.0 Å", "r2SCAN_energies_along_it_eV": [0.0, 0.3, 1.44, 2.09, 1.67, 0.79, 0.23, -0.01]}], "a_sequence_of_hops_that_repeats": [1, 1, 2, 3], "at_the_highest_saddle": "Nearest to the guest are 6 N at 2.30 to 2.48 Å and 4 Ta at 2.75 to 2.83 Å."}, "r2SCAN_as_relaxed_by_sites_in_the_supercell_eV": {"96": 2.73}, "structures": {"about": "The cells are the host's r²SCAN ones. The atoms are those within 4.5 Å of the guest, in Å from it, as r²SCAN relaxed them. The saddle needn't lie beside the lowest form.", "space_group": "P-6m2 (187)", "conventional_cell_ang": [[2.936, 0.0, 0.0], [-1.468, 2.543, 0.0], [0.0, 0.0, 2.885]], "supercell_ang": [[0.0, -10.171, 0.0], [-8.808, 5.085, 0.0], [0.0, 0.0, -11.538]], "lowest_form": ["Pd 0.00 0.00 0.00", "N 0.04 1.82 1.38", "N 1.52 -0.95 1.43", "N -1.59 -0.96 1.40", "N 0.05 1.82 -1.64", "N 1.53 -0.96 -1.68", "N -1.57 -0.95 -1.65", "Ta 0.03 -0.03 2.72", "Ta 1.51 -2.39 -0.13", "Ta -2.88 -0.06 -0.12", "Ta -1.38 2.53 -0.13", "Ta 1.50 2.50 -0.13", "Ta 0.03 -0.03 -2.92", "Ta -1.47 -2.54 -0.12", "N -2.88 1.65 1.30", "N 0.03 -3.39 1.31", "N -2.88 1.65 -1.54", "N 2.95 1.77 1.35", "N 0.03 -3.39 -1.55", "N 2.95 1.78 -1.60", "Ta 2.97 -0.03 2.64", "Ta -1.43 2.53 2.77", "Ta -2.92 -0.03 2.77", "Ta 1.50 2.55 2.76", "Ta -1.46 -2.57 2.77", "Ta 1.49 -2.56 2.77", "Ta 2.97 -0.03 -2.88", "Ta -1.42 2.53 -3.01", "Ta -2.92 -0.03 -3.01", "Ta 1.50 2.55 -3.01", "Ta -1.46 -2.57 -3.01", "Ta 1.50 -2.56 -3.02"], "highest_saddle": ["Pd 0.00 0.00 0.00", "N 0.08 1.82 1.41", "N 1.52 -0.89 1.49", "N -1.54 -1.00 1.41", "N 0.08 1.81 -1.64", "N -1.53 -0.99 -1.64", "N 1.51 -0.88 -1.75", "Ta 0.04 -0.03 2.74", "Ta -1.32 2.50 -0.12", "Ta 2.49 -1.35 -0.14", "Ta -2.83 -0.13 -0.12", "Ta 1.53 2.50 -0.12", "Ta 0.03 -0.03 -2.95", "Ta -1.41 -2.59 -0.12", "N -2.79 1.60 1.34", "N -2.79 1.60 -1.57", "N 2.96 1.75 1.37", "N -0.05 -3.46 1.37", "N 2.96 1.75 -1.61", "N -0.05 -3.46 -1.60", "Ta -1.41 2.51 2.78", "Ta -2.89 -0.06 2.78", "Ta 2.99 -0.02 2.72", "Ta 1.50 -2.60 2.71", "Ta 1.52 2.54 2.78", "Ta -1.45 -2.61 2.78", "Ta -1.41 2.52 -3.01", "Ta -2.89 -0.06 -3.01", "Ta 2.99 -0.02 -2.95", "Ta 1.50 -2.59 -2.94", "Ta 1.52 2.54 -3.01", "Ta -1.45 -2.61 -3.01"]}, "warnings_in_any_run_including_those_set_aside": {"cutoff_below_recommended": "The cutoff of 420 eV is below the recommended 500 eV.", "neb_end_point": "The last end point has a residual force of 0.158 eV/Å, so the barrier from this end point is underestimated.", "neb_electronic_states": "The barrier may be based on energies from two different electronic states."}, "run_times": ["a stretch of the search, which is many r²SCAN relaxations and elastic bands, in our DFT code, 3 runs (95 atoms): 555 to 6,243 s each on 16 vCPUs (AMD EPYC).", "r²SCAN single point, at the higher cutoff and on the finer mesh, in our DFT code, 5 runs (95 atoms): 308 to 403 s each on 16 vCPUs (AMD EPYC)."]}